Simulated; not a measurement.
{"formula": "SnTe", "space_group": "Pnma", "property": "point defect", "of": {"defect": "interstitial Sn"}, "method": {"name": "r²SCAN+rVV10 supercell at one k-point, searched from several starting structures in PBEsol, corrected for its size, and set against HSE06's band edges", "program": "VASP 6.6.1, with our DFT code for the band edges and the permittivity, and pydefect 0.10.1 for the correction", "known_error": "This sort of defect wasn't checked systematically, but donors' levels deeper than 0.1 eV were 0.4 eV from measured ones on average, and anion vacancies' 0.6 eV; formation energies were 0.5 eV off for Schottky and Frenkel pairs, nearly all in halides, and a like calculation of neutral oxygen vacancies was 0.8 eV off."}, "notes": ["Charges from +4 to −2 were calculated, in a supercell of 48 atoms whose images lie 9.5 Å apart. There, at one mean-value k-point, away from Γ, VASP relaxed 31 defect structures with PBEsol, and then, with r²SCAN+rVV10, the best at each charge that the defect held. A relaxation stops, often at its first step in the second functional, once it is predicted to gain under 4 meV more in the first or 8 meV in the second, and that gain is counted. One that runs out of steps may have up to 50 meV left. The size correction (after Kumagai and Oba) uses a static permittivity of 26 to 54 by axis.", "Each charge's spin was chosen at a k-point that splits degenerate levels, and in PBEsol unless another came close there, so a higher one may be the true one. Only the nearest neighbours are listed, so longer bonds may be left out."], "caution": "Some of these results are doubtful; see the notes after them.", "values": {"stable_charges": null, "transition_levels": null, "formation_energy_with_fermi_level_at_valence_band_top_eV": null, "formation_energy_with_fermi_level_in_mid_gap_eV": null}, "structure": {"cell": {"a": 12.256, "b": 4.429, "c": 4.748}, "sites": [["Sn", "4c", 0.12, 0.25, 0.0922], ["Te", "4c", 0.358, 0.25, 0.0112]], "relaxed_in": "r²SCAN+rVV10", "starting_structure": "a calculated one from the Open Quantum Materials Database"}, "ground_state": {"method": "r²SCAN+rVV10", "program": "our DFT code", "energy_above_hull_meV_per_atom": 13, "magnetic_order": "none"}, "notes_on_the_results": {"notes": ["The band edges are HSE06's, by our DFT code, 0.5 eV apart. Aligned by the mean electrostatic potential, HSE06's valence-band top lies 0.11 eV below r²SCAN+rVV10's, and its conduction-band bottom 0.08 eV above r²SCAN+rVV10's, whose gap is 0.27 eV with the supercell's settings. These values leave out spin–orbit coupling, which narrows the ground state's gap by 0.08 eV. Unless it is said below, a deep level stays put while those edges move, so its depth changes by that edge's shift.", "The defect's levels aren't settled, since at a charge of −2 the whole cell rearranged. Started from the same rearrangement, the perfect supercell gains nothing that matters in PBEsol, so the rearrangement is the defect's own, and reaches too far for this cell.", "The study goes on without counting those runs of the defect, so none of the numbers below is settled. As the Fermi level rises through the gap, the defect's charge goes from +2 to +1, then 0. (+2/+1) lies 0.38 eV above the valence-band top and 0.08 eV below the conduction-band bottom. (+1/0) lies 0.46 eV above the valence-band top and 0.01 eV below the conduction-band bottom.", "At a charge of +2, it has 3 Sn at 2.88 to 2.94 Å and 2 Te at 2.92 to 2.99 Å. At a charge of +1, with one unpaired electron and 54% of the atoms' spin on four Sn, it has 2 Te at 2.88 to 2.99 Å and 3 Sn at 2.92 Å, and 2 Sn atoms have moved 0.6 to 0.7 Å away from it. At a charge of 0, it has 3 Sn at 2.93 to 3.01 Å and 2 Te at 2.93 to 2.98 Å, and one Sn atom has moved 1.1 Å away from it.", "Formation energy, not settled: 1.60 eV with the Fermi level in mid-gap (1.13 eV at the valence-band top and 1.97 eV at the conduction-band bottom), under the conditions of growth that favour the defect most, with a chemical potential, counted from the element at 0 K, of 0.00 eV for Sn, in equilibrium with elemental Sn. Under the conditions that favour it least, it costs 0.37 eV more.", "At a charge of −2 at least one starting structure didn't settle, or rearranged the whole cell, and is left out.", "These further numbers aren't settled. Another state at a charge of −2 isn't counted, since the whole cell rearranged. If it is counted, then by r²SCAN+rVV10's own states, at +4, +3, +2, +1, 0, −1 and −2, the uncounted state at a charge of −2 misses being stable by 0.59 eV.", "The remaining notes are on the crystal's structure and ground state.", "The crystal lies 13 meV per atom above another structure of this formula, a measured one (COD 4031692) in space group Fm-3m.", "In r²SCAN+rVV10, a gap as narrow as this crystal's is often half the real one, or less."]}, "run_times": {"this_property": ["Our DFT code, r²SCAN single point, 2 runs (8 atoms): 8 s (40 k-points) and 15 s (168 k-points) on 4 vCPUs (AMD EPYC).", "Our DFT code, r²SCAN single point with band energies (8 atoms, 100 k-points, bands at 121 k-points): 8 s on 16 vCPUs (AMD EPYC).", "Our DFT code, r²SCAN single point with band energies, 4 runs (8 atoms): from 10 s (72 k-points, bands at 4 k-points) to 14 s (100 k-points, bands at 10 k-points) on 4 vCPUs, summing to 48 s.", "Our DFT code, HSE06 single point with band energies (8 atoms, 72 k-points, bands at 8 k-points): 3.0 min on 16 vCPUs (AMD EPYC).", "Our DFT code, r²SCAN DFPT Γ-point phonons, permittivity and Born charges with their ground state (8 atoms, 168 k-points, further k-points of its own for the field's response): 1.7 min on 16 vCPUs (AMD EPYC).", "pydefect, finite-size charge corrections, 31 runs: 2 to 5 s each on 4 vCPUs (Intel Xeon), summing to 82 s.", "Its runs, timed or not, include those on the perfect crystal, and any on an element, but not those behind its hull of competing phases."]}}